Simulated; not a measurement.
{"material": "P4/mmm TiAlN₂(001) [rock salt (100)] on R-3m HgIn(01-12)", "family": "joints between two conductors", "design": {"substrate": "HgIn", "film": "TiAlN2", "fit": 1}, "method": "One abrupt interface between two stoichiometric slabs in vacuum, at 0 K, with the film strained to the substrate. Indices are on the axes of each space group's standard setting. Each crystal was relaxed beforehand in r²SCAN+rVV10 in VASP. The learned potential PET-MAD ranked its faces and endings, and with D3 chose the arrangement, and but for magnetic metals and some other magnets set the film's thinning and inner displacements and each slab's far face, which DFT holds as they are. r²SCAN+rVV10 in our DFT code (PAW, 480 eV, dipole correction) relaxed up to 6 Å on each side of the interface, and the same atoms of each slab alone, for up to three pairs of endings. The values are those of the pair with the highest work of separation less the cost of its two cuts, which is the potential's less what the bare slabs gain in DFT.", "check_against_measurements": {"summary": "The works were compared with published values for 30 pairs. The 6 pairs of solid elements, whose values rest on estimated surface energies, were 0.27 J/m² off (root mean square), but the 24 of a metal on a carbide, nitride or boride, mostly measured as liquid drops and then raised by 28% (the median by which the solid metals' calculated surface energies exceed their liquids' measured surface tensions), were 1.3 J/m² too high on average, and their differences hardly beat predicting none (1.15 against 1.26 J/m²). The work functions of 41 faces, nearly all of elements, were 0.31 eV off, and 0.11 eV too low on average. Works between other compounds, and the distance, are unchecked. About a fifth of the library was added after this comparison: most of its magnets, ordered alloys and semimetals, every crystal of over 24 atoms, and those with Pr, Nd or a noble gas.", "properties": {"work of separation": {"bar": "missed, with an error in a change of 1.18 J/m², against a bar of 0.45 and 1.44 for predicting no change", "least_change_taken_as_resolved": "1.45 J/m²"}, "contact potential": {"bar": "missed, with an error in a change of 0.41 eV, against a bar of 0.30 and 0.82 for predicting no change", "least_change_taken_as_resolved": "0.45 eV"}}}, "warnings": ["Under this face, TiAlN₂'s ordered cell has planes with unlike shares of Al and Ti, where a random alloy's are alike. So its bare levels and the values belong to this ordering and ending, and needn't be the alloy's.", "TiAlN₂ is a small ordered cell, which stands for a crystal whose mixed atoms are usually disordered.", "Nothing tests how far the two crystals would react in time, or whether this interface could be grown. Other faces, endings or oxygen contents can give very different values."], "substrate": {"formula": "HgIn", "space_group": "R-3m", "lattice_lengths_A": [3.67, 3.67, 12.975], "face": "(01-12)", "cells_in_the_ending": 1, "outer_planes_before_relaxing": "HgIn, HgIn at 2.9 Å", "on_the_relaxed_bare_face": "each element's outermost atom lies at a depth of 0.0 Å for Hg and 0.2 Å for In", "bare_work_function_eV": 4.01}, "film": {"formula": "TiAlN2", "space_group": "P4/mmm", "lattice_lengths_A": [2.923, 2.923, 4.207], "face": "(001)", "cells_in_the_ending": 1, "outer_planes_before_relaxing": "TiN, AlN at 2.1 Å", "on_the_relaxed_bare_face": "each element's outermost atom lies at a depth of 0.0 Å for N, 0.0 Å for Ti and 2.0 Å for Al", "note": "The lattice lengths are the unstrained crystal's, and the bare levels the strained film's.", "bare_work_function_eV": 1.73}, "fit": "8 cells of TiAlN₂(001) on 4 of HgIn(01-12), with [010] along [20-2-1], in 70.7 Å² and 136 atoms; the film is strained by +3.7% and −0.3% in the plane and −0.9% along its normal", "values": {"work_of_separation_J_per_m2": 1.35, "shortest_distance_across_A": 2.88, "contact_potential_eV": -2.28}, "standard_errors": {}, "definitions": {"work_of_separation_J_per_m2": "The energy to part the interface into two relaxed slabs, with the film still strained.", "shortest_distance_across_A": "The shortest distance between an atom of the substrate and one of the film.", "contact_potential_eV": "The film's work function less the substrate's, on the bare faces that join."}, "search": ["the learned potential PET-MAD, with D3's dispersion, relaxed 32 placings of 2 pairs of endings, and has a work of separation of 1.26 J/m² for this one", "HgIn ends, before relaxing and in one cell of its face, in HgIn, HgIn at 2.9 Å", "TiAlN₂ ends, before relaxing and in one cell of its face, in TiN, AlN at 2.1 Å", "TiAlN₂'s indices are on its ordered cell's axes, and its (001) is the (100) face of its parent rock salt"], "other_endings": ["in the same DFT with TiAlN₂ ending in AlN, TiN at 2.1 Å, which ranks 0.66 J/m² behind: contact potential −1.15 eV and work of separation 0.69 J/m², with a bare work function of 2.86 eV for TiAlN₂ and Al–Hg nearest across (its joined cell's furthest atom, of In, moved 0.89 Å)"], "bonding": "shortest distance across 2.88 Å (Ti–Hg, the film's atom first); contacts within 1.17 times their covalent radii and 0.7 Å of both atoms' shortest: Ti–Hg 7.1 per nm² at 2.88–3.41 Å, Ti–In 7.1 per nm² at 2.99–3.46 Å", "structure": {"cell_A": [[3.67, 4.816, 0.0], [-11.01, 4.816, 0.0], [0.0, 0.0, 38.4]], "symbols": "Hg In Hg In Hg In Hg In Hg In Hg In Hg In Hg In Hg In Hg In Hg In Hg In Hg In Hg In Hg In Hg In Hg In Hg In Hg In Hg In Al N Ti N Al N Ti N Al N Ti N Al N Ti N Al N Ti N Al N Ti N Al N Ti N Al N Ti N Al N Ti N Al N Ti N Al N Ti N Al N Ti N Al N Ti N Al N Ti N Al N Ti N Al N Ti N Al N Ti N Al N Ti N Al N Ti N Al N Ti N Al N Ti N Al N Ti N Al N Ti N Al N Ti N", "substrate_atoms": 40, "positions_from_the_learned_potential_A": [[-7.33, 9.4, 6.91], [-5.49, 6.99, 7.23], [-5.52, 5.49, 9.87], [-7.35, 7.92, 9.96], [-7.34, 6.84, 12.71], [-9.17, 4.43, 12.71], [-5.85, 8.31, 15.57], [-7.69, 5.87, 15.49], [-7.06, 4.54, 18.34], [-5.2, 6.94, 18.2], [-7.33, 4.58, 6.91], [-1.82, 6.99, 7.23], [-1.85, 5.49, 9.87], [-3.68, 7.92, 9.96], [-3.67, 6.84, 12.71], [-5.5, 4.43, 12.71], [-5.74, 3.63, 15.57], [-3.91, 6.01, 15.52], [-3.54, 4.36, 18.24], [-1.7, 6.79, 18.1], [0.01, 4.58, 6.91], [-9.16, 6.99, 7.23], [-9.19, 5.49, 9.87], [-0.01, 3.11, 9.96], [0.0, 2.02, 12.71], [1.84, 4.43, 12.71], [1.42, 3.44, 15.51], [-0.4, 0.99, 15.45], [-10.39, 4.91, 18.28], [-8.55, 7.28, 18.14], [-3.66, 4.58, 6.91], [-1.82, 2.18, 7.23], [1.82, 5.49, 9.87], [-3.68, 3.11, 9.96], [-3.67, 2.02, 12.71], [-1.84, 4.43, 12.71], [-2.18, 3.54, 15.51], [-0.32, 5.91, 15.46], [0.45, 4.7, 18.23], [-1.4, 2.28, 18.09], [-3.38, 2.14, 31.41], [-3.62, 4.24, 31.49], [-3.61, 4.24, 29.37], [-3.38, 2.13, 29.35], [-3.38, 2.13, 27.3], [-3.61, 4.24, 27.3], [-3.61, 4.24, 25.24], [-3.38, 2.13, 25.26], [-3.38, 2.13, 23.19], [-3.61, 4.24, 23.2], [-3.61, 4.24, 21.16], [-3.38, 2.13, 21.23], [-1.55, 4.54, 31.41], [-1.78, 6.65, 31.49], [-1.78, 6.65, 29.37], [-1.55, 4.54, 29.35], [-1.55, 4.54, 27.3], [-1.78, 6.65, 27.3], [-1.78, 6.65, 25.24], [-1.55, 4.54, 25.26], [-1.55, 4.54, 23.19], [-1.78, 6.65, 23.2], [-1.78, 6.64, 21.15], [-1.55, 4.54, 21.23], [-5.67, 3.94, 31.41], [-5.91, 6.05, 31.49], [-5.91, 6.05, 29.37], [-5.68, 3.94, 29.35], [-5.68, 3.94, 27.3], [-5.91, 6.05, 27.3], [-5.91, 6.05, 25.24], [-5.68, 3.94, 25.26], [-5.69, 3.95, 23.18], [-5.91, 6.05, 23.19], [-5.92, 6.03, 21.09], [-5.67, 3.94, 21.23], [-3.84, 6.35, 31.41], [-7.75, 3.64, 31.49], [-7.74, 3.64, 29.37], [-3.84, 6.35, 29.35], [-3.84, 6.35, 27.3], [-7.74, 3.64, 27.3], [-7.74, 3.64, 25.24], [-3.84, 6.35, 25.26], [-3.85, 6.35, 23.18], [-7.74, 3.64, 23.2], [-7.75, 3.62, 21.1], [-3.84, 6.34, 21.23], [-7.97, 5.75, 31.41], [-8.2, 7.85, 31.49], [-8.2, 7.85, 29.37], [-7.97, 5.74, 29.35], [-7.97, 5.74, 27.3], [-8.2, 7.85, 27.3], [-8.2, 7.85, 25.24], [-7.97, 5.74, 25.26], [-7.96, 5.75, 23.18], [-8.2, 7.85, 23.2], [-8.19, 7.88, 21.12], [-7.97, 5.75, 21.23], [-6.13, 8.16, 31.41], [-10.04, 5.44, 31.49], [-10.03, 5.44, 29.37], [-6.14, 8.15, 29.35], [-6.13, 8.15, 27.3], [-10.03, 5.44, 27.3], [-10.03, 5.44, 25.24], [-6.14, 8.15, 25.26], [-6.13, 8.15, 23.18], [-10.04, 5.45, 23.2], [-10.03, 5.46, 21.14], [-6.14, 8.16, 21.23], [0.75, 2.74, 31.41], [0.51, 4.84, 31.49], [0.52, 4.84, 29.37], [0.75, 2.73, 29.35], [0.75, 2.73, 27.3], [0.52, 4.84, 27.3], [0.52, 4.84, 25.24], [0.75, 2.74, 25.26], [0.75, 2.73, 23.19], [0.51, 4.84, 23.2], [0.52, 4.84, 21.15], [0.74, 2.74, 21.23], [2.58, 5.15, 31.41], [-1.32, 2.43, 31.49], [-1.32, 2.43, 29.37], [2.58, 5.14, 29.35], [2.58, 5.14, 27.3], [-1.32, 2.43, 27.3], [-1.32, 2.43, 25.24], [2.58, 5.14, 25.26], [2.59, 5.14, 23.19], [-1.32, 2.43, 23.21], [-1.32, 2.44, 21.14], [2.58, 5.15, 21.23]], "relaxed_positions_A": [[-7.33, 9.4, 6.91], [-5.49, 6.99, 7.23], [-5.52, 5.49, 9.87], [-7.35, 7.92, 9.96], [-7.34, 6.84, 12.71], [-9.17, 4.43, 12.71], [-5.69, 8.24, 15.54], [-7.51, 5.8, 15.51], [-7.41, 4.66, 18.37], [-5.6, 7.13, 18.29], [-7.33, 4.58, 6.91], [-1.82, 6.99, 7.23], [-1.85, 5.49, 9.87], [-3.68, 7.92, 9.96], [-3.67, 6.84, 12.71], [-5.5, 4.43, 12.71], [-5.5, 3.58, 15.57], [-3.71, 5.99, 15.53], [-3.79, 4.67, 18.3], [-1.91, 7.06, 18.21], [0.01, 4.58, 6.91], [-9.16, 6.99, 7.23], [-9.19, 5.49, 9.87], [-0.01, 3.11, 9.96], [0.0, 2.02, 12.71], [1.84, 4.43, 12.71], [1.57, 3.3, 15.47], [-0.31, 0.91, 15.46], [-10.64, 5.08, 18.32], [-8.86, 7.48, 18.25], [-3.66, 4.58, 6.91], [-1.82, 2.18, 7.23], [1.82, 5.49, 9.87], [-3.68, 3.11, 9.96], [-3.67, 2.02, 12.71], [-1.84, 4.43, 12.71], [-1.83, 3.61, 15.55], [-0.01, 5.99, 15.52], [0.09, 4.8, 18.3], [-1.78, 2.41, 18.21], [-3.37, 2.12, 31.49], [-3.6, 4.22, 31.57], [-3.6, 4.22, 29.44], [-3.37, 2.12, 29.43], [-3.37, 2.12, 27.38], [-3.6, 4.22, 27.38], [-3.6, 4.22, 25.31], [-3.37, 2.12, 25.33], [-3.37, 2.11, 23.24], [-3.6, 4.22, 23.26], [-3.6, 4.2, 21.15], [-3.37, 2.1, 21.27], [-1.53, 4.53, 31.49], [-1.77, 6.63, 31.57], [-1.76, 6.63, 29.44], [-1.54, 4.52, 29.43], [-1.54, 4.52, 27.38], [-1.76, 6.63, 27.38], [-1.77, 6.63, 25.31], [-1.54, 4.52, 25.33], [-1.54, 4.52, 23.24], [-1.76, 6.63, 23.26], [-1.76, 6.6, 21.16], [-1.54, 4.52, 21.28], [-5.66, 3.93, 31.49], [-5.9, 6.03, 31.57], [-5.89, 6.03, 29.44], [-5.66, 3.92, 29.43], [-5.66, 3.92, 27.38], [-5.89, 6.03, 27.38], [-5.89, 6.03, 25.31], [-5.66, 3.92, 25.33], [-5.67, 3.92, 23.23], [-5.89, 6.04, 23.25], [-5.89, 6.0, 21.11], [-5.66, 3.92, 21.28], [-3.83, 6.33, 31.49], [-7.73, 3.62, 31.57], [-7.73, 3.62, 29.44], [-3.83, 6.33, 29.43], [-3.83, 6.33, 27.38], [-7.73, 3.62, 27.38], [-7.73, 3.62, 25.31], [-3.83, 6.33, 25.33], [-3.83, 6.33, 23.23], [-7.72, 3.62, 23.24], [-7.72, 3.6, 21.11], [-3.82, 6.32, 21.27], [-7.96, 5.73, 31.49], [-8.19, 7.84, 31.57], [-8.19, 7.84, 29.44], [-7.96, 5.73, 29.43], [-7.96, 5.73, 27.38], [-8.19, 7.84, 27.38], [-8.19, 7.84, 25.31], [-7.96, 5.73, 25.32], [-7.95, 5.73, 23.23], [-8.19, 7.84, 23.25], [-8.16, 7.86, 21.14], [-7.95, 5.74, 21.28], [-6.12, 8.14, 31.49], [-10.03, 5.43, 31.57], [-10.02, 5.43, 29.44], [-6.12, 8.14, 29.43], [-6.12, 8.14, 27.38], [-10.02, 5.43, 27.38], [-10.02, 5.43, 25.31], [-6.12, 8.14, 25.33], [-6.11, 8.13, 23.23], [-10.02, 5.43, 23.25], [-10.0, 5.45, 21.15], [-6.12, 8.15, 21.28], [0.76, 2.72, 31.49], [0.52, 4.83, 31.57], [0.53, 4.82, 29.44], [0.76, 2.72, 29.43], [0.76, 2.72, 27.38], [0.53, 4.83, 27.38], [0.53, 4.82, 25.31], [0.76, 2.72, 25.33], [0.77, 2.72, 23.24], [0.52, 4.82, 23.26], [0.54, 4.82, 21.15], [0.76, 2.72, 21.27], [2.6, 5.13, 31.49], [-1.31, 2.42, 31.57], [-1.31, 2.42, 29.44], [2.59, 5.13, 29.43], [2.59, 5.13, 27.38], [-1.31, 2.42, 27.38], [-1.31, 2.42, 25.31], [2.59, 5.13, 25.33], [2.6, 5.13, 23.24], [-1.31, 2.41, 23.26], [-1.3, 2.42, 21.16], [2.6, 5.13, 21.28]], "largest_force_eV_per_A": 0.058}, "run_times": ["structure search with the learned potential PET-MAD and D3 (136 atoms): 285 s on 16 vCPUs (AMD EPYC).", "r²SCAN+rVV10 relaxation of a slab in our DFT code, 5 runs (40 to 136 atoms): 79 to 568 s each on 16 vCPUs (AMD EPYC, Intel Xeon).", "r²SCAN+rVV10 single point of a slab in our DFT code, 5 runs (40 to 136 atoms): 58 to 341 s each on 16 vCPUs (AMD EPYC)."]}